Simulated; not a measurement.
{"formula": "BeCdSi2P4", "space_group": "I-4", "property": "point defect", "of": {"defect": "Al on Si's site", "site": ["Si", "2b", 0, 0, 0.5]}, "method": {"name": "HSE06 supercell at one k-point, with the atoms held where r²SCAN left them after a search in PBEsol, and corrected for its size", "program": "VASP 6.6.1, with our DFT code for the band gap and the permittivities, and pydefect 0.10.1 for the correction"}, "notes": ["Charges from +1 to −1 were calculated, in a supercell of 48 atoms whose images lie 10.0 Å apart. There, at one mean-value k-point, away from Γ, VASP relaxed nine defect structures with PBEsol, and then, with r²SCAN, the best at each charge that the defect held. A relaxation stops, often at its first step in the second functional, once it is predicted to gain under 4 meV more in the first or 8 meV in the second, and that gain is counted. One that runs out of steps may have up to 50 meV left. The size correction (after Kumagai and Oba) uses a static permittivity of 11.1 to 11.3 by axis. Of two sites it is on the one that is lowest at a charge of −1, by 0.36 eV in PBEsol. Its other charges were started only there, and on another site its levels may differ.", "This Al has no valence electron left to give once the defect's charge is −1, so at +1 the further holes are on the host's atoms. Only the nearest neighbours are listed, so longer bonds may be left out.", "The remaining notes are on the crystal's structure and ground state.", "The gap in r²SCAN is typically 20 to 30% too narrow, by our tests."], "caution": "Some of these results are doubtful; see the notes after them.", "values": {"host_band_gap_eV": 2.06, "stable_charges": [0, -1], "transition_levels": [{"charges": "0/-1", "above_valence_band_eV": null, "below_conduction_band_eV": null}]}, "structure": {"cell": {"a": 5.376, "c": 10.466}, "sites": [["Be", "2a", 0, 0, 0], ["Cd", "2c", 0, 0.5, 0.25], ["Si", "2b", 0, 0, 0.5], ["Si", "2d", 0, 0.5, 0.75], ["P", "8g", 0.2257, 0.2668, 0.8856]], "relaxed_in": "r²SCAN", "starting_structure": "a calculated one from the Open Quantum Materials Database"}, "ground_state": {"method": "r²SCAN", "program": "our DFT code", "energy_above_hull_meV_per_atom": 48, "magnetic_order": "none"}, "notes_on_the_results": {"notes": ["VASP then ran HSE06 on three of the defect's structures and on the perfect cell, with the atoms held. Those are the states that were stable in r²SCAN or might become so, and the hybrid hasn't tested any other charge. The valence-band top is the perfect cell's highest level, moved by r²SCAN's step from its k-point to the true top, and the gap of 2.1 eV is HSE06's by our DFT code.", "A carrier is widely spread in the hybrid. In so small a cell its exchange with itself and the size correction then make its level too deep, so that isn't settled. In our tests such acceptors came out 0.15 to 0.35 eV deeper than measured.", "A charge of +1 isn't counted, since its last carriers are probably the band's own, which only so small a cell holds near the defect.", "As the Fermi level rises through the gap, the defect's charge seems to go from +1 to 0, then −1. (+1/0) isn't settled, and came out 0.03 eV above the valence-band top and 2.02 eV below the conduction-band bottom. (0/−1) isn't settled, and came out 0.32 eV above the valence-band top and 1.74 eV below the conduction-band bottom.", "Counting from the valence-band top, the study from r²SCAN's energies, in the same gap, has (0/−1) at 0.16 eV.", "At a charge of −1, it has 4 P at 2.35 Å, where Si had 4 P at 2.28 Å. At a charge of 0, with one unpaired electron and 39% of the atoms' spin on five P, it has 4 P at 2.36 Å, where Si had 4 P at 2.28 Å. At a charge of +1, it has 4 P at 2.36 Å, where Si had 4 P at 2.28 Å.", "At a charge of +1 and 0 a carrier has a wide orbital, which in so small a cell gains up to 0.14 eV too much by exchange with itself, so it may be bound that much less."], "on_the_method": {"known_error": "Only two deep acceptors' levels were checked, which were 0.06 and 0.13 eV deeper than measured."}}, "run_times": {"this_property": ["Our DFT code, r²SCAN single point (8 atoms, 75 k-points): 6 s on 4 vCPUs (Intel Xeon Platinum 8488C).", "Our DFT code, HSE06 single point with band energies (8 atoms, 75 k-points, bands at 3 k-points): 46 s on 16 vCPUs (AMD EPYC).", "Our DFT code, r²SCAN single point with band energies (8 atoms, 128 k-points, bands at 4 k-points): 6 s on 4 vCPUs (AMD EPYC).", "Our DFT code, r²SCAN DFPT Γ-point phonons, permittivity and Born charges with their ground state (8 atoms, 5×5×5 k-mesh, further k-points of its own for the field's response): 25 s on 16 vCPUs (AMD EPYC).", "pydefect, finite-size charge corrections, 12 runs: 2 to 3 s each on 4 vCPUs (AMD EPYC), summing to 29 s.", "Its runs, timed or not, include those on the perfect crystal, and the semilocal search for the defect's structures."]}}